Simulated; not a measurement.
{"formula": "Sr2Ca2IrO6", "space_group": "C2", "property": "effective masses", "method": {"name": "r²SCAN without spin–orbit coupling or phonons, as the bare bands' conductivity masses, averaged over each edge's carriers at 300 K", "program": "The DFT code and BoltzTraP2 26.3.1", "known_error": "Our tests don't cover masses that fail their checks, or that are from a gap under 0.1 eV."}, "notes": ["Carrier masses, by BoltzTraP2 on the DFT code's bands in r²SCAN without spin–orbit coupling, whose gap is 0.05 eV. They are averaged over the carriers in all of a band edge's valleys at 300 K, with one relaxation time. Below, k is in the reciprocal axes of the conventional cell. The figures in these notes are only a guide, and aren't given as values.", "The remaining notes are on the crystal's structure and ground state.", "The ground state's two gaps alone don't show whether spin–orbit coupling has inverted the bands.", "The magnetic orders were compared without spin–orbit coupling, which is strong on Ir, and can change which is lowest.", "r²SCAN can choose the wrong magnetic order, or give one to a crystal that really has none."], "caution": "Some of these results are doubtful; see the notes after them.", "structure": {"cell": {"a": 9.468, "b": 9.608, "c": 6.675, "beta": 92.47}, "sites": [["Sr", "2a", 0, 0, 0], ["Sr", "2b", 0, 0.2333, 0.5], ["Sr", "4c", 0.1792, 0.5499, 0.6376], ["Ca", "2a", 0, 0.3652, 0], ["Ca", "2b", 0, 0.8668, 0.5], ["Ca", "4c", 0.1743, 0.6865, 0.1424], ["Ir", "4c", 0.2478, 0.8658, 0.7533], ["O", "4c", 0.0617, 0.7595, 0.8054], ["O", "4c", 0.0691, 0.4752, 0.2945], ["O", "4c", 0.1359, 0.0383, 0.6739], ["O", "4c", 0.1363, 0.1957, 0.1673], ["O", "4c", 0.2329, 0.8007, 0.4625], ["O", "4c", 0.238, 0.422, 0.9584]], "relaxed_in": "r²SCAN", "starting_structure": "a calculated one from the Materials Project"}, "values": {"electron_mass_mₑ": null, "hole_mass_mₑ": null}, "ground_state": {"method": "r²SCAN", "program": "dft", "energy_above_hull_meV_per_atom": 21, "magnetic_order": "ferromagnetic", "kind_of_order_is_decided_in_this_method": false}, "notes_on_the_results": {"notes": ["Electrons, whose edge lies at a point near k = (0.67, 0, 0): 1.80 mₑ at 3° from the normal to the ab plane, 3.06 along b and 11.1 at 3° from a, with a harmonic mean of 3.08. Their density-of-states mass, that of one band with both spins which would hold as many carriers as all their valleys do, is 2.87 mₑ. At the edge's own wavevector, the next band of its spin lies 0.37 eV higher. Among the states within 0.1 eV of the edge, that vertical distance falls to about 0.13 eV. The other spin's edge lies about 2.84 eV higher.", "Holes, whose edge lies at the zone-boundary point k = (0, 1, 0): 1.66 mₑ at 19° from a, 5.32 at 19° from the normal to the ab plane and 9.86 along b, with a harmonic mean of 3.37. Their density-of-states mass, that of one band with both spins which would hold as many carriers as all their valleys do, is 3.05 mₑ. At the edge's own wavevector, the next band of its spin lies 0.29 eV lower. Among the states within 0.1 eV of the edge, that vertical distance falls to about 0.04 eV. The other spin's edge lies about 0.20 eV lower.", "With a gap under 0.1 eV the masses are unsure, since a slight error in the levels could close it, or change a light mass greatly.", "The remaining notes are on the crystal's structure and ground state.", "The magnetic order is undecided, since the lowest states are too close to rank with confidence.", "The gap depends on the order: in r²SCAN and on the same k-points, another state, with opposed spins and no net moment, has a gap of 0.27 eV.", "Without a U, the gap in r²SCAN of a compound with moments on an open d shell can be several times too narrow."]}, "run_times": {"this_property": ["r²SCAN single point with band energies, 5 runs (22 atoms, 384 k-points, spin-polarised): from 1.7 min (bands at 55 k-points) to 3.1 min (bands at 320 k-points) on 16 vCPUs (AMD EPYC), summing to 12 min.", "BoltzTraP2, band interpolation and Boltzmann transport (22 atoms, 9 bands, 573 irreducible k-points): 7 s on 4 vCPUs (AMD EPYC).", "Together these used 3.2 vCPU-hours."]}}